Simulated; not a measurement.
{"formula": "Tb", "space_group": "P6_3/mmc", "property": "relaxed structure and ground state", "method": {"name": "B3LYP", "program": "our DFT code", "in_general": "The crystal is relaxed with density functional theory in our DFT code, a plane-wave PAW code, using B3LYP, a hybrid functional that was fitted to molecules, with a fifth of exact exchange, with spin. DFT starts from a learned potential's guess (PET-MAD or PET-OMat) where that lies near the starting structure, and from the starting structure too where the guess goes far. A few collinear magnetic orders are tried wherever a moment survives, and the relaxation keeps the starting symmetry unless such an order lowers it. All this is at 0 K, for perfectly ordered crystals, without zero-point energy, spin–orbit coupling, a Hubbard U or long-range dispersion forces. Here r²SCAN relaxes each crystal first and searches its magnetic orders. B3LYP then relaxes it again on a coarser k-mesh, and its energy is corrected to the usual mesh by the change that r²SCAN shows between the two. In HSE06, where we tested it, that leaves an error of about 2 meV per atom in an insulator, and up to 20 in a metal. Where both functionals give a crystal no moments and a gap of over 0.15 eV, and r²SCAN shows that the coarser mesh displaces its structure, that is corrected in the same way.", "caveats": ["Holding 4f in the core can leave false steps in formation energy against La and Lu, which keep it in the valence. We haven't measured them in B3LYP. A frozen 4f shell overstates the lanthanides' contraction. In our r²SCAN tests against measured cells, insulators' volumes were typically 2% too large with Pr or Nd and 1 to 2% too small with Dy to Tm, against 0.5% too large with Y, La or Lu.", "In a magnetic alloy or element, B3LYP has several states of the d orbitals, and one of lower symmetry may lie below this one. In our tests in HSE06 one did in four of eight such metals, by 0.04 to 0.21 eV per atom.", "Our PAW files hold the 4f electrons of Tb in the core, as those of a trivalent ion, so its 4f moments and levels are left out unless a method treats that shell by name."]}, "notes": ["Tb is calculated as trivalent, with its 4f electrons held in the core, so their moment and levels are left out. Its PAW file is pslibrary's, regenerated by Quantum ESPRESSO 7.5's atomic code with an added f projector that was set by agreement with VASP.", "Holding 4f in the core can leave false steps in formation energy against La and Lu, which keep it in the valence. We haven't measured them in B3LYP. A frozen 4f shell overstates the lanthanides' contraction. In our r²SCAN tests against measured cells, insulators' volumes were typically 2% too large with Pr or Nd and 1 to 2% too small with Dy to Tm, against 0.5% too large with Y, La or Lu.", "In a magnetic alloy or element, B3LYP has several states of the d orbitals, and one of lower symmetry may lie below this one. In our tests in HSE06 one did in four of eight such metals, by 0.04 to 0.21 eV per atom.", "B3LYP began from r²SCAN's result, and ran on a coarser k-mesh. Its energy is corrected to the usual mesh by the change that r²SCAN shows between the two, which in a metal leaves it uncertain by 5 to 20 meV per atom."], "values": {"volume_Å3_per_atom": 34.02, "density_g_per_cm3": 7.76, "formation_energy_eV_per_atom": 0.0, "band_gap_eV": 0.0, "magnetic_order_without_4f_moments": "ferromagnetic", "net_spin_moment_without_4f_moments_μB_per_formula_unit": 0.58, "largest_atomic_spin_moment_without_4f_moments_μB": 0.34}, "structure": {"cell": {"a": 3.672, "c": 5.826}, "sites": [["Tb", "2c", "1/3", "2/3", 0.25]], "relaxed_in": "B3LYP", "starting_structure": "a measured one from the Crystallography Open Database", "before_relaxation": {"space_group": "P6_3/mmc", "cell": {"a": 3.601, "c": 5.694}, "sites": [["Tb", "2c", "1/3", "2/3", 0.25]]}}, "measured": ["Measured at an unlisted temperature: a = 3.601 Å and c = 5.694 Å (Spedding et al., Acta Crystallographica, 1956; COD 9010992). The relaxed volume is 6.4% larger."], "notes_on_the_results": {"notes": ["Relaxed Tb: space group P6_3/mmc, 2 atoms in the primitive cell, 34.02 Å³ per atom, 7.76 g/cm³", "Neighbours: Tb has 12 Tb (6 at 3.60 and 6 at 3.67 Å) [anticuboctahedron].", "Formation energy: 0.000 eV per atom, from hcp Tb (space group P6_3/mmc, with weak ferromagnetic 5d moments in B3LYP).", "Magnetism: ferromagnetic, with a net moment of 0.58 μB per formula unit (μ₀M = 0.199 T). The moments within atomic spheres, whose radii are about 0.4 of each atom's shortest bond and so grow with it, are Tb 0.34 μB. Tb's 4f moment is left out, since its 4f electrons are held in the core. This order is the lowest that a search in r²SCAN found from seven collinear starts. In r²SCAN itself, the best order with opposed spins lies 17.8 meV per Tb above parallel spins.", "r²SCAN had relaxed the crystal to 32.90 Å³ per atom.", "Band gap (B3LYP): none, so it is a metal."]}, "run_times": {"this_calculation": ["Our DFT code, r²SCAN single point, 17 runs: from 2 s (2 atoms, 1,152 k-points, light settings) to 2.4 min (4 atoms, 576 k-points, spin-polarised, light settings) on 4 vCPUs, summing to 10 min.", "Our DFT code, r²SCAN relaxation, 6 runs (2 atoms): from 9 s (1,764 k-points, 5 steps) to 41 s (1,764 k-points, spin-polarised, 4 steps) on 4 vCPUs (AMD EPYC), summing to 2.1 min.", "Our DFT code, r²SCAN relaxation, 2 runs (2 atoms, 3,888 k-points, spin-polarised): 17 s (3 steps) and 21 s (2 steps) on 16 vCPUs (AMD EPYC).", "Our DFT code, B3LYP single point, 2 runs (2 atoms, 847 k-points): 93 s and 7.7 min (spin-polarised) on 16 vCPUs (AMD EPYC).", "Our DFT code, B3LYP relaxation, 2 runs (2 atoms, 847 k-points, 4 steps): 6.9 min and 9.9 min (spin-polarised) on 16 vCPUs.", "Together these used 7.9 vCPU-hours."]}}